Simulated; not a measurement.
{"formula": "Pd2ZrIn", "space_group": "Fm-3m", "property": "surface energy and work function", "of": {"face": "(1 0 0)", "termination": "half a plane of Pd, with ZrIn at 1.64 Å beneath it as cut"}, "method": {"name": "r²SCAN on a slab", "program": "dft", "known_error": "In our r²SCAN tests, work functions were 0.2 eV too low on average and up to 0.7 (37 faces of 16 crystals), and five elements' mean surface energies within 21% of measurement; compounds' are untested."}, "notes": ["The surface stress is rough: in our test on one face of a metal, it went from 0.8 to 1.9 N/m with the mesh and the thickness.", "The cut leaves half of one plane on each side, and a face that ends in a whole plane can have very different values.", "The cut breaks 27.7 Pd–Pd (3.29 Å), 18.5 Pd–In (2.85 Å), 18.5 Pd–Zr (2.85 Å) and 9.2 Zr–In (3.29 Å) bonds per nm², for the two new faces together.", "The slab is bare and stoichiometric. A learned potential (PET-OMat) chose its cut and starting positions, from which r²SCAN relaxed it. A reconstruction may have been missed, and no other thickness was tried."], "structure": {"cell": {"a": 6.581}, "sites": [["Pd", "8c", 0.25, 0.25, 0.25], ["Zr", "4a", 0, 0, 0], ["In", "4b", 0.5, 0.5, 0.5]], "relaxed_in": "r²SCAN", "starting_structure": "a calculated one from the Materials Cloud three-dimensional crystals database, as copied in the data set Massive Atomic Diversity", "slab": {"atoms": 20, "thickness_A": 16.5, "surface_cell": {"a": 4.65, "b": 4.65, "gamma": 90.0}}}, "values": {"surface_energy_J_per_m2": 1.78, "work_function_eV": 4.12, "tensile_surface_stress_averaged_over_directions_N_per_m": 1.9, "outer_atoms_move_out_from_slab_middle_A": {"Pd": -0.23}}, "ground_state": {"method": "r²SCAN", "program": "dft", "energy_above_hull_meV_per_atom": 0, "magnetic_order": "none"}, "notes_on_the_results": {"notes": ["Another cut of this face gives 1.74 J/m², as the mean of its two sides."]}, "run_times": {"this_property": ["The learned potential PET-OMat, first guess at the structure, which DFT may not use (4 atoms): 12 s on 4 vCPUs (AMD EPYC).", "The learned potential PET-OMat, screening and relaxations of candidate slabs, 3 runs (at most 112 atoms): from 26 s (1 face) to 61 s (8 faces) on 16 vCPUs, summing to 1.9 min.", "r²SCAN relaxation in a fixed cell, 5 runs (cell with vacuum): from 16 s (20 atoms, 64 k-points, 4 steps) to 70 s (28 atoms, 48 k-points, 5 steps) on 16 vCPUs (AMD EPYC), summing to 2.9 min.", "r²SCAN single point, 6 runs: from 19 s (16 atoms, 144 k-points, cell with vacuum) to 44 s (32 atoms, 84 k-points, cell with vacuum) on 16 vCPUs (AMD EPYC), summing to 3.2 min.", "r²SCAN single point, 3 runs (4 atoms): from 39 s (2,880 k-points) to 86 s (3,024 k-points) on 4 vCPUs (AMD EPYC), summing to 2.8 min.", "Together these used 2.3 vCPU-hours.", "These runs were for 5 cuts of its faces together."]}}